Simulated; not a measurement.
{"formula": "Ni2TiSn", "space_group": "Fm-3m", "property": "the formation energy and the cohesive energy", "method": {"name": "the RPA on formation and cohesion, starting from the crystal as relaxed in r²SCAN", "program": "VASP 6.6.1", "as_run": ["VASP calculated the energy by the RPA, with exact exchange, on r²SCAN's orbitals, for the structure that r²SCAN relaxed, and moved no atom."], "by_quantity": ["formation energy: RPA; from hcp Ti and white Sn", "cohesive energy: RPA"], "in_general": "Exact exchange plus correlation in the random-phase approximation (RPA), on r²SCAN's orbitals, for the relaxed crystal, its elements and most free atoms, without vibrations. It takes metals and magnets. In our tests it missed 41 measured formation enthalpies by 0.05 eV per atom on average, and r²SCAN by 0.07. Twelve light insulators' cohesive energies were 0.1 to 0.4 eV per atom below the measurements in Goldzak et al. (2022). VASP gives the exchange and correlation energies. In a second check, our DFT code repeats them for the crystal and most elements, but no free atom. Our own scripts combine and extrapolate runs with several cutoffs, k-meshes, boxes and frozen cores.", "caveats": ["The error is judged from the changes with the k-mesh and from tests against a second program. The cohesive energy's error also has an allowance for the free atoms, which is largest, and partly a guess, for an open d shell. Both errors leave out the RPA's own error.", "The RPA's orbitals, r²SCAN's and not PBEsol's, were chosen here partly because they matched measured energies and volumes slightly better, in tests that may have included this crystal."]}, "notes": ["VASP calculated the energy by the RPA, with exact exchange, on r²SCAN's orbitals, for the structure that r²SCAN relaxed, and moved no atom.", "The error is judged from the changes with the k-mesh and from tests against a second program. The cohesive energy's error also has an allowance for the free atoms, which is largest, and partly a guess, for an open d shell. Both errors leave out the RPA's own error. Between two forms of one formula the elements cancel, which usually leaves an error of 0.01 to 0.025 eV per atom. The calculations went as far as 125 k-points for Ni₂TiSn."], "values": {"formation_energy_by_the_RPA_in_eV_per_atom": "-0.48 (from hcp Ti and white Sn)", "cohesive_energy_by_the_RPA_in_eV_per_atom": 4.57}, "structure": {"cell": {"a": 6.067}, "sites": [["Ni", "8c", 0.25, 0.25, 0.25], ["Ti", "4a", 0, 0, 0], ["Sn", "4b", 0.5, 0.5, 0.5]], "relaxed_in": "r²SCAN", "starting_structure": "a measured one from the Crystallography Open Database"}, "notes_on_the_results": {"notes": ["Formation energy by the RPA: −0.48 ± 0.04 eV per atom, from ferromagnetic fcc Ni (space group Fm-3m), hcp Ti (space group P6_3/mmc) and white Sn (space group I4_1/amd), whose energies were found beforehand. r²SCAN makes the moments of metallic Ni too large, so the magnetic part of its energy is the RPA's on PBEsol's orbitals, which in VASP changes the metal's energy by only 0.001 eV for each Ni atom. Solid Ni, Ti and Sn are as r²SCAN+rVV10 relaxed them.", "r²SCAN itself gives a formation energy of −0.428 eV per atom, from ω-Ti (space group P6/mmm, lower in r²SCAN than its usual form) and grey Sn (space group Fd-3m). From the RPA's forms of the elements it would give about −0.46.", "Cohesive energy by the RPA: 4.57 ± 0.34 eV per atom, from free atoms, without zero-point motion. For comparison, it gives 4.3 ± 0.6 for ferromagnetic fcc Ni, 4.6 ± 0.6 for hcp Ti and 3.28 for white Sn, in eV per atom.", "r²SCAN itself gives a cohesive energy of 4.74 eV per atom. On the same structure as the RPA, exact exchange alone gives −1.8 eV per atom, so that without correlation the crystal wouldn't be bound. All of these leave out spin–orbit coupling, which lowers a free atom of Sn, whose shell is open. That alone would make a measured cohesive energy lower, by up to about 0.13 eV per atom."], "on_the_method": {"uncertainty_of_the_calculation": {"formation energy": "0.04 eV per atom", "cohesive energy": "0.34 eV per atom"}}}, "run_times": {"this_calculation": ["Choice of k-meshes: 2 s on 4 vCPUs (Intel Xeon).", "VASP, r²SCAN ground state (4 atoms, 18×18×18 k-mesh): 1.8 min on 16 vCPUs (Intel Xeon).", "VASP, RPA@r²SCAN total energy with its ground state (4 atoms, 3×3×3 k-mesh, 460 eV cutoff, all bands, 307 eV response cutoff): 4.5 min on 32 vCPUs (AMD EPYC).", "VASP, EXX@r²SCAN energy with its ground state, 2 runs (4 atoms, 3×3×3 k-mesh): 22 to 36 s each on 16 vCPUs.", "VASP, RPA@r²SCAN total energy at reduced cutoffs with its ground state, 2 runs (4 atoms, 380 eV cutoff, bands to 220 eV, 150 eV response cutoff): 73 s (3×3×3 k-mesh) and 2.7 min (4×4×4 k-mesh) on 16 vCPUs.", "VASP, RPA@r²SCAN total energy at reduced cutoffs with its ground state (4 atoms, 5×5×5 k-mesh, 380 eV cutoff, bands to 220 eV, 150 eV response cutoff): 6.9 min on 32 vCPUs (Intel Xeon).", "Together these used 7.9 vCPU-hours."]}}